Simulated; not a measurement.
{"fragment": "SiHN(CH3)2", "formula": "SiC2H7N", "face": "NbSi₂(10-12)", "about": "Part of a network of reactions for the thermal atomic layer deposition of NbSi2 on itself. The slab was cut from the crystal at rev-vdW-DF2's lattice (a = 4.810, c = 6.607 Å), and is 7.6 Å thick, with its lowest 52% of atoms held and Si outermost. In rev-vdW-DF2 it had the lowest surface energy, by only 1 to 3%, of 24 endings of 6 low-index faces that aren't polar, each in its smallest cell, at chemical potentials midway between those of the film's equilibria with its two neighbouring solids. In rev-vdW-DF2's tests of this slab with Cl, CO and an adatom, a finer k-mesh than the energies' moved an energy of adsorption by up to 0.006 eV (0.5%), a wider cell (where the site was the same) by 0.01 eV (1.0%), and more held layers by 0.03 eV (2.5%), where the percentages are of those energies' mean size.", "method": "Plane-wave PAW DFT. rev-vdW-DF2 made the structures and vibrations, from starts that learned potentials proposed, and r²SCAN+rVV10, optB88-vdW and RPBE are single points on those structures. optB88-vdW is close kin to rev-vdW-DF2, so their agreement shows little, and RPBE has no dispersion, so it binds large fragments too weakly. A star marks what is adsorbed. Each fragment is alone in its cell on a clean face, where a film that grows is crowded and rough. Energies are electronic, with no zero-point energy unless they say so. The slab is Nb27Si60, with its lowest 45 atoms held, in a cell of 1.53 nm² by 25 Å, with a dipole correction. Its k-mesh is 2×2 shifted for structures and 3×3 shifted for energies, which are extrapolated from a Gaussian smearing of 0.2 eV. Each energy had a search for lower electronic states. rev-vdW-DF2's also tested for a magnet, and the other methods have spin only where it found one. Free molecules and solids were relaxed in rev-vdW-DF2 too, in cells and meshes of their own, and each method has one cutoff for them and the slab. Atoms count as bonded within 1.22 times the sum of their covalent radii plus 0.1 Å, and hollows of different stacking aren't told apart. Wavenumbers are with the slab held still, so by the reduced mass the stretch of a bond to one of its atoms is too low, by up to about half where that atom is much the lighter.", "search": "The learned potential PET-MAD relaxed 112 starts, which were made by docking it at random sites. It then tried 64 changes to the lowest. Another learned potential relaxed 144 more starts. DFT relaxed 5 of the proposed structures.", "known_errors": ["Against 9 binding energies of H, O and small molecules on Ru, Rh and Ir, derived from measurements, the mean absolute error was 0.33 eV (29% of the mean size) in rev-vdW-DF2, 0.49 (43%) in r²SCAN+rVV10, 0.33 (29%) in optB88-vdW and 0.29 (25%) in RPBE. In rev-vdW-DF2, all of them were too strong. RPBE's error is mostly that of NH₃ and two alkanes, which it binds too weakly or not at all. In rev-vdW-DF2, 7 differences between them of over 0.2 eV (0.61 on average) were 25% off, and 100% had the right sign. So rev-vdW-DF2 missed our pass mark (0.2 eV and 25%, with differences under 50% off and 85% right in sign). Trends between faces are barely tested. No measured case had a halogen, a precursor or a large ligand, or was on Mo or a compound.", "A random 75 early fragments were searched again, about three times as hard and from another seed. In rev-vdW-DF2 that found a state over 0.1 eV lower (3% of a mean formation energy) in 6 of them, by at most 0.8 eV. The larger ones among them had had about 50 to 65 starts on PET-MAD, where later ones have 112."], "first_starts_that_became_something_else_on_PET-MAD": {"SiN(CH3)2* + H*": 5, "N(CH3)2* + SiH*": 1}, "formation_energy_eV": {"reaction": "2 CH4(g) + NH3(g) + SiH4(g) → SiHN(CH3)2* + 4 H2(g)", "rev-vdW-DF2": 0.18, "r²SCAN+rVV10": 0.39, "optB88-vdW": 0.3, "RPBE": 1.67, "range": "1.49 eV, 235% of their mean size (0.21 eV without RPBE)", "signs": "agree"}, "in_rev-vdW-DF2": {"bonded": "N to 1 Si; Si to 2 Nb and 1 Si", "bonds_to_the_slab_Å": {"N5–Si(s)": [1.94], "Si10–Si(s)": [2.53], "Si10–Nb(s)": [2.62, 2.65]}, "own_bonds_Å": {"C1–N5": 1.48, "N5–C6": 1.48, "N5–Si10": 1.95, "Si10–H11": 1.51}, "bader_charge_e": -0.55, "bader_charges_e": {"C1": 0.28, "N5": -1.49, "C6": 0.29, "Si10": 0.88}, "work_function_eV": {"clean": 4.98, "with_it": 4.41}, "d_band_centre_of_the_bonded_atoms_when_clean_eV": 0.6, "largest_move_of_a_slab_atom_Å": 0.09, "poses_and_their_eV_above_it_on_the_structures_mesh": [["N to 1 Si; Si to 2 Nb and 1 Si", 0.0], ["Si to 2 Nb and 1 Si; H to 1 Nb", 0.06], ["Si to 2 Nb and 3 Si; H to 1 Nb", 0.09], ["N to 1 Si; Si to 2 Nb and 1 Si", 0.12]], "structure_Å": "C1 0.00 0.00 2.37; H2 0.14 0.60 3.28; H3 0.95 -0.06 1.83; H4 -0.33 -1.02 2.64; N5 -1.02 0.66 1.51; C6 -2.28 0.74 2.28; H7 -2.11 1.30 3.21; H8 -2.64 -0.28 2.53; H9 -3.06 1.25 1.69; Si10 -0.42 2.29 0.64; H11 -0.32 3.18 1.86; Si(s) -1.17 0.08 -0.33; Nb(s) -1.88 2.44 -1.53; Nb(s) 1.18 1.26 -1.20"}, "run_times": ["a search for a fragment's poses with the learned potential PET-MAD (98 atoms): 764 s on 16 vCPUs (AMD EPYC).", "relaxations with a learned potential, and not DFT (98 atoms): 31 s on one shared H100.", "rev-vdW-DF2 relaxation of a slab, 6 runs (87 to 98 atoms): 33 to 476 s each on 16 vCPUs (AMD EPYC, Intel Xeon).", "rev-vdW-DF2 single point on a slab, with a search for lower electronic states, 4 runs (87 to 98 atoms): 16 to 352 s each on 16 vCPUs (AMD EPYC, Intel Xeon).", "r²SCAN+rVV10 single point on a slab, with a search for lower electronic states, 2 runs (87 to 98 atoms): 89 to 148 s each on 16 vCPUs (AMD EPYC).", "optB88-vdW single point on a slab, with a search for lower electronic states, 2 runs (87 to 98 atoms): 48 to 128 s each on 16 vCPUs (AMD EPYC, Intel Xeon).", "RPBE single point on a slab, with a search for lower electronic states, 2 runs (87 to 98 atoms): 24 to 129 s each on 16 vCPUs (AMD EPYC, Intel Xeon).", "rev-vdW-DF2 force constants of an adsorbate by finite differences in the DFT code, 2 runs (98 atoms): 449 to 863 s each on 16 vCPUs (AMD EPYC, Intel Xeon)."]}